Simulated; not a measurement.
{"formula": "Cs2CrNp2S6", "space_group": "C2/m", "property": "Bader charges", "method": {"name": "r²SCAN+rVV10, with Bader's analysis of the density", "program": "our DFT code", "known_error": "In our tests on over 100 crystals, our DFT code's and VASP's mean charges of an element differed by 0.01 e in the median, and by about 0.3 e at most, in perchlorates, where our DFT code's match a calculation with all the electrons."}, "notes": ["Sites are numbered by element in the order of the structure's list, and are given only where an element's atoms differ by 0.05 e or more.", "A range is over the atoms of one site, which the magnetic order or its distortion makes unlike.", "A Bader charge is not an oxidation state: in a salt it's usually smaller, and in an alloy it also counts how the atoms share the space.", "Our own script averages the atoms' charges, and gives any maximum of the density on a bond between two like atoms of a non-metal or metalloid to those atoms.", "The remaining notes are on the crystal's structure and ground state.", "A partly filled 5f shell has several states in r²SCAN, and a calculation can end in one that is up to 0.1 eV per atom above the lowest, with another gap and another ranking of the magnetic orders.", "The ground state's moments on neptunium are the spins alone, without the orbital moments that spin–orbit coupling brings. The real moments on neptunium, and their order, may be quite different, or they may vanish.", "r²SCAN puts the filled 5f levels of neptunium too high and the empty ones too low, so the real gap may be much wider than r²SCAN's.", "r²SCAN+rVV10 can choose the wrong magnetic order, or give one to a crystal that really has none."], "caution": "The crystal's structure or ground state is in some doubt; see the notes after the results.", "values": {"mean_charges_e": {"Cs": 0.81, "Cr": 1.42, "Np": 1.96, "S": -1.16}, "charges_of_unlike_sites_e": {"Np": {"from": 1.91, "to": 2.0}}, "mean_basin_volumes_Å3": {"Cs": 36.8, "Cr": 10.5, "Np": 19.9, "S": 30.5}}, "structure": {"cell": {"a": 6.822, "b": 11.577, "c": 8.465, "beta": 105.89}, "sites": [["Cs", "4g", 0, 0.171, 0], ["Cr", "2c", 0, 0, 0.5], ["Np", "4h", 0, 0.3319, 0.5], ["S", "4i", 0.2437, 0, 0.3277], ["S", "8j", 0.216, 0.1527, 0.6747]], "relaxed_in": "r²SCAN+rVV10", "starting_structure": "a calculated one from the Alexandria database"}, "ground_state": {"method": "r²SCAN+rVV10", "program": "our DFT code", "energy_above_hull_meV_per_atom": null, "magnetic_order": "ferromagnetic", "kind_of_order_is_decided_in_this_method": false}, "notes_on_the_results": {"notes": ["The basins leave out 5% of the cell, where the density is under 0.001 electrons per bohr³.", "The remaining notes are on the crystal's structure and ground state.", "The magnetic order is undecided, since the lowest states are too close to rank with confidence.", "An order of the f orbitals shifts atoms by up to 0.05 Å, which is averaged out in the structure that is given.", "The d and f electrons can settle in several states here, and a plain start needn't reach the lowest. So after a first relaxation and search of the magnetic orders, our DFT code searched for it, on coarse settings and with no symmetry imposed. The r²SCAN+rVV10 structure and order were then found again, starting from that search's orbitals, which may have less symmetry than the structure that is given. A lower state may still exist, as in a larger cell. The crystal isn't compared with competing phases, since their orbitals weren't searched in that way. The ground state wasn't run with spin–orbit coupling, since such a run can't be started from chosen orbitals here."]}, "run_times": {"this_property": ["Our DFT code, r²SCAN+rVV10 single point with Bader charges (11 atoms, 144 k-points, spin-polarised): 5.1 min on 4 vCPUs (Intel Xeon)."]}}